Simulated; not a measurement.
{"material": "YSi on c-BN(110)", "family": "contacts to nitride semiconductors", "design": {"semiconductor": "c-BN", "face": "(110)", "contact": "YSi"}, "name": "YSi on c-BN(110)", "semiconductor": "c-BN", "semiconductor_face": "(110)", "contact": "YSi", "contact_structure": "CrB type", "contact_space_group": "Cmcm", "spin": "none, so any magnetic order is left out", "terminating_element": null, "segregated_element": null, "method": "Periodic cells of alternating semiconductor and contact, each with two interfaces and its own orientation of the contact, which takes the strain. The learned potential PET-MAD chose each cell's endings and arrangement. Our DFT code then relaxed all but the semiconductor's middle in r²SCAN (PAW, 480 eV). A barrier joins r²SCAN's Fermi level to the bulk's HSE06 band edges through the electrostatic potential in that middle, with spin–orbit coupling in the valence edge. It and the interface energy are means of the cell's two interfaces. The interface energy is against the bulk semiconductor and the strained contact, whose strain energy is the learned potential's, at the chemical potentials given, which are in the middle of any range that is left free, and against the pure element for any added atoms. That with no reservoir has each cell at the potentials that favour it least, of those that the two crystals allow. A relaxation has settled once its forces are under 0.12 eV/Å and the next step promises under 0.03 eV, or once they are under 0.35 eV/Å and two steps have gained under 0.03 eV.", "check_against_measurements": {"summary": "This method failed its comparison with measurements on such contacts. Against published electron barriers of 13 contacts on GaN and AlN, it was 1.16 eV off (root mean square), though studies of n-type and p-type layers differ by more than that among themselves. Within one study, the difference between two contacts was 1.00 eV off, which is worse than the 0.42 eV of predicting none. AlGaN₂, BN, most compounds and interface energies are unchecked. That comparison came before the search was made to favour stoichiometric faces, and a rerun of most of its cases was still worse than predicting none. The calculated gaps of GaN and AlN are 3.15 and 5.61 eV, against a measured 3.43 (Liu et al., MRS Proceedings) and 6.02 (Physical Review B 82, 075208, 2010). So these values are this method's, and aren't known to be a real contact's.", "properties": {}}, "notes": ["with one cell, the barrier is that of the arrangement found, and another search could give a different one", "every interface is clean and at 0 K; the search lets the outer 3 to 4 Å of each crystal mix, which for a reactive metal can take up most or all of the contact, as that may be only 11 Å thick", "the search is short and can miss the lowest arrangement, and the barriers have no image lowering or band bending", "the k-mesh is shifted to leave out the zone's centre, so states at a band's very edge aren't sampled; a negative barrier means that the Fermi level lies in the band, and its size is rough", "VASP supplied the band edges' small steps from the k-mesh to the true extrema, and the spin–orbit shift", "in choosing the cells, any more or less N than a stoichiometric face has was priced at whichever end of the semiconductor's range of chemical potentials favours it least"], "caution": "Some of these results are doubtful; see the notes after them.", "electron_barrier_eV": 2.75, "hole_barrier_eV": 3.03, "hse06_band_gap_eV": 5.78, "interface_energy_J_per_m2": 2.6, "interface_energy_with_no_reservoir_J_per_m2": 3.51, "values_are": "means over the cells", "cells_without_a_result": 0, "barrier_standard_error_eV": 0.27, "barrier_standard_error_is": "from the 0.27 eV by which such a contact's cells usually scatter", "chemical_potentials_against_the_elements_eV": {"B": -1.32, "N": -1.32, "Y": -0.92, "Si": -0.92}, "cells": [{"contact_face": "(021)", "contact_strains_percent": [3.2, -4.1], "area_angstrom2": 55.4, "formula": "B88N90Si16Y20", "electron_barrier_eV": 2.75, "hole_barrier_eV": 3.03, "interface_energy_J_per_m2": 2.6, "rough_electron_barriers_at_the_semiconductors_upper_and_lower_faces_from_the_field_in_its_middle_eV": [2.66, 2.84], "k_mesh": [6, 2, 1], "largest_force_eV_per_angstrom": 0.187, "relaxation_settled": false, "thickest_mixed_layer_angstrom": 0.0, "contact_atoms": 36, "contact_atoms_over_3.6_angstrom_from_the_semiconductors": 24, "structure_from_the_learned_potential": {"lattice_angstrom": [[2.555, 3.613, 0.0], [-10.22, 7.227, 0.0], [3.352, -0.699, 34.395]], "species": ["Y", "Y", "Y", "Y", "Si", "Si", "Si", "Si", "Y", "Y", "Y", "Y", "N", "N", "N", "N", "N", "N", "B", "B", "B", "B", "B", "B", "N", "N", "B", "B", "N", "B", "N", "N", "N", "B", "B", "N", "B", "N", "N", "B", "N", "B", "N", "B", "N", "B", "B", "B", "B", "N", "N", "B", "B", "N", "N", "B", "N", "N", "B", "N", "B", "B", "N", "N", "N", "N", "B", "B", "N", "B", "B", "N", "N", "N", "N", "N", "N", "B", "B", "B", "B", "B", "B", "N", "N", "N", "N", "N", "N", "B", "B", "B", "B", "B", "B", "N", "N", "N", "N", "N", "N", "B", "B", "B", "B", "B", "B", "N", "N", "N", "N", "N", "N", "B", "B", "B", "B", "B", "B", "N", "N", "N", "N", "N", "N", "B", "B", "B", "B", "B", "B", "N", "N", "N", "N", "N", "N", "B", "B", "B", "B", "B", "B", "B", "B", "B", "N", "N", "N", "B", "N", "N", "B", "N", "B", "B", "B", "B", "B", "N", "N", "N", "N", "B", "N", "N", "B", "B", "B", "N", "B", "N", "B", "N", "N", "N", "B", "N", "B", "B", "B", "B", "B", "B", "N", "N", "N", "N", "N", "N", "Y", "Y", "Y", "Y", "Si", "Si", "Si", "Si", "Y", "Y", "Y", "Y", "Si", "Si", "Si", "Si", "Y", "Y", "Y", "Y", "Si", "Si", "Si", "Si"], "cartesian_positions_angstrom": [[-7.046, 5.851, -14.808], [-0.686, 4.053, -14.654], [0.376, 0.622, -14.681], [-3.474, 6.015, -14.6], [-7.226, 8.722, -13.557], [-3.386, 3.271, -13.376], [-1.456, 1.895, -12.788], [-5.386, 7.363, -12.768], [1.13, 2.821, -11.794], [-8.221, 6.742, -11.698], [-5.378, 4.479, -11.612], [-1.277, 4.854, -10.565], [-2.738, 6.426, -9.768], [-2.391, 2.807, -9.681], [-7.624, 9.858, -9.634], [0.09, 2.68, -9.626], [-5.201, 6.197, -9.585], [-7.689, 6.222, -9.513], [1.317, 1.859, -9.45], [-1.222, 2.048, -9.407], [-3.874, 5.632, -9.376], [-6.406, 9.152, -9.289], [-6.432, 5.53, -9.276], [-2.546, 7.183, -8.38], [-3.825, 4.5, -8.371], [-1.248, 0.91, -8.348], [-2.509, 3.596, -8.347], [0.003, 0.008, -8.308], [-8.937, 8.094, -8.3], [0.016, 3.64, -8.28], [-6.414, 8.072, -8.287], [-1.244, 4.462, -8.268], [-3.869, 8.073, -8.28], [-5.139, 7.199, -8.269], [-7.689, 7.216, -8.23], [-2.555, 6.295, -7.075], [-1.26, 5.387, -7.058], [-2.55, 2.688, -7.038], [-7.669, 9.929, -7.027], [-3.826, 5.396, -7.022], [0.028, 2.697, -7.02], [-1.266, 1.824, -7.003], [-5.125, 6.288, -7.016], [1.277, 1.808, -6.983], [-7.677, 6.3, -6.987], [-6.401, 9.036, -6.948], [-6.398, 5.392, -6.955], [-5.105, 3.593, -5.765], [-2.547, 3.6, -5.754], [-3.83, 4.501, -5.772], [-1.27, 0.904, -5.755], [-0.006, 0.004, -5.732], [0.008, 3.614, -5.742], [-1.271, 4.506, -5.746], [-8.939, 8.118, -5.738], [-5.109, 7.212, -5.729], [-6.393, 8.114, -5.73], [-6.394, 4.492, -5.733], [-7.668, 7.22, -5.708], [-2.551, 6.313, -4.486], [-1.274, 5.405, -4.468], [-3.831, 5.41, -4.472], [-7.671, 9.934, -4.472], [-2.556, 2.705, -4.475], [-5.119, 6.316, -4.473], [0.006, 2.708, -4.469], [-1.278, 1.806, -4.464], [1.276, 1.8, -4.453], [-7.663, 6.316, -4.461], [-6.387, 5.405, -4.452], [-6.39, 9.033, -4.447], [-6.387, 8.13, -3.194], [-3.832, 4.517, -3.194], [-6.387, 4.517, -3.194], [-1.278, 4.517, -3.194], [-8.942, 8.13, -3.194], [-1.278, 0.903, -3.194], [-7.665, 7.227, -3.194], [-5.11, 3.613, -3.194], [-5.11, 7.227, -3.194], [-2.555, 3.613, -3.194], [-10.22, 7.227, -3.194], [0.0, 3.613, -3.194], [-7.665, 6.323, -1.916], [-2.555, 6.323, -1.916], [-5.11, 6.323, -1.916], [-2.555, 2.71, -1.916], [-7.665, 9.936, -1.916], [0.0, 2.71, -1.916], [-6.387, 9.033, -1.916], [-3.832, 5.42, -1.916], [-6.387, 5.42, -1.916], [-1.278, 5.42, -1.916], [1.278, 1.807, -1.916], [-1.278, 1.807, -1.916], [-6.387, 8.13, -0.639], [-3.832, 4.517, -0.639], [-6.387, 4.517, -0.639], [-1.278, 4.517, -0.639], [-8.942, 8.13, -0.639], [-1.278, 0.903, -0.639], [-7.665, 7.227, -0.639], [-5.11, 3.613, -0.639], [-5.11, 7.227, -0.639], [-2.555, 3.613, -0.639], [0.0, 0.0, -0.639], [0.0, 3.613, -0.639], [-7.665, 6.323, 0.639], [-2.555, 6.323, 0.639], [-5.11, 6.323, 0.639], [-2.555, 2.71, 0.639], [-7.665, 9.936, 0.639], [0.0, 2.71, 0.639], [-6.387, 9.033, 0.639], [-3.832, 5.42, 0.639], [-6.387, 5.42, 0.639], [-1.278, 5.42, 0.639], [-8.942, 9.033, 0.639], [-1.278, 1.807, 0.639], [-6.387, 8.13, 1.916], [-3.832, 4.517, 1.916], [-6.387, 4.517, 1.916], [-1.278, 4.517, 1.916], [-8.942, 8.13, 1.916], [-1.278, 0.903, 1.916], [-7.665, 7.227, 1.916], [-5.11, 3.613, 1.916], [-5.11, 7.227, 1.916], [-2.555, 3.613, 1.916], [-10.22, 7.227, 1.916], [0.0, 3.613, 1.916], [-7.665, 6.323, 3.194], [-2.555, 6.323, 3.194], [-5.11, 6.323, 3.194], [-2.555, 2.71, 3.194], [-7.665, 9.936, 3.194], [0.0, 2.71, 3.194], [-6.387, 9.033, 3.194], [-3.832, 5.42, 3.194], [-6.387, 5.42, 3.194], [-1.278, 5.42, 3.194], [1.278, 1.807, 3.194], [-1.278, 1.807, 3.194], [-5.118, 3.62, 4.433], [-2.56, 3.607, 4.452], [-5.115, 7.236, 4.443], [-3.839, 4.514, 4.46], [-6.39, 4.519, 4.462], [-1.285, 4.502, 4.465], [-7.672, 7.243, 4.456], [-6.384, 8.138, 4.465], [-8.949, 8.136, 4.477], [0.002, 3.594, 4.484], [1.271, 4.507, 4.493], [0.004, -0.007, 4.485], [-3.844, 5.424, 5.683], [-1.286, 5.4, 5.693], [-6.39, 9.041, 5.712], [-6.386, 5.432, 5.694], [-2.561, 6.316, 5.723], [-5.108, 6.327, 5.732], [-2.57, 2.687, 5.75], [-7.651, 6.315, 5.749], [-1.278, 1.776, 5.748], [-7.674, 9.911, 5.789], [-0.015, 2.681, 5.799], [-8.945, 8.999, 5.793], [-5.126, 3.628, 6.962], [-2.584, 3.606, 6.996], [-1.31, 4.479, 7.027], [-7.675, 7.274, 6.995], [-3.846, 4.486, 7.028], [-5.106, 7.242, 7.011], [-8.936, 8.073, 7.023], [-6.381, 4.506, 7.026], [-6.374, 8.125, 7.05], [-0.018, 3.554, 7.114], [1.253, 4.46, 7.116], [-10.183, 7.204, 7.111], [-1.322, 5.557, 8.033], [-3.849, 5.57, 8.043], [-6.342, 9.232, 8.083], [-1.352, 1.967, 8.097], [-6.33, 5.569, 8.109], [-2.581, 6.247, 8.281], [-5.066, 6.279, 8.295], [-2.644, 2.638, 8.34], [-7.592, 6.246, 8.374], [-0.222, 2.759, 8.444], [-7.467, 9.992, 8.488], [-9.006, 8.54, 9.371], [-1.432, 3.488, 10.388], [-2.575, 7.055, 10.464], [-5.289, 8.99, 10.618], [1.127, 4.474, 11.5], [-5.284, 6.248, 11.673], [-3.334, 4.896, 12.243], [-7.238, 10.353, 12.216], [-0.751, 5.777, 13.383], [-7.185, 7.61, 13.403], [0.281, 2.352, 13.43], [-3.551, 7.756, 13.632], [-7.381, 10.481, 14.668], [-3.498, 5.01, 14.732], [-5.482, 9.129, 15.353], [-1.582, 3.655, 15.357], [0.972, 4.553, 16.55], [-5.442, 6.389, 16.494], [-1.806, 6.522, 16.655], [-8.245, 8.375, 16.643], [-5.664, 9.264, 17.805], [-1.795, 3.8, 17.831], [-3.724, 7.893, 18.393], [0.092, 2.46, 18.546]]}, "structure_relaxed_in_r2scan": {"lattice_angstrom": [[2.555, 3.613, 0.0], [-10.22, 7.227, 0.0], [2.986, -0.849, 34.464]], "species": ["Y", "Y", "Y", "Y", "Si", "Si", "Si", "Si", "Y", "Y", "Y", "Y", "N", "N", "N", "N", "N", "N", "B", "B", "B", "B", "B", "B", "N", "N", "B", "B", "N", "B", "N", "N", "N", "B", "B", "N", "B", "N", "N", "B", "N", "B", "N", "B", "N", "B", "B", "B", "B", "N", "N", "B", "B", "N", "N", "B", "N", "N", "B", "N", "B", "B", "N", "N", "N", "N", "B", "B", "N", "B", "B", "N", "N", "N", "N", "N", "N", "B", "B", "B", "B", "B", "B", "N", "N", "N", "N", "N", "N", "B", "B", "B", "B", "B", "B", "N", "N", "N", "N", "N", "N", "B", "B", "B", "B", "B", "B", "N", "N", "N", "N", "N", "N", "B", "B", "B", "B", "B", "B", "N", "N", "N", "N", "N", "N", "B", "B", "B", "B", "B", "B", "N", "N", "N", "N", "N", "N", "B", "B", "B", "B", "B", "B", "B", "B", "B", "N", "N", "N", "B", "N", "N", "B", "N", "B", "B", "B", "B", "B", "N", "N", "N", "N", "B", "N", "N", "B", "B", "B", "N", "B", "N", "B", "N", "N", "N", "B", "N", "B", "B", "B", "B", "B", "B", "N", "N", "N", "N", "N", "N", "Y", "Y", "Y", "Y", "Si", "Si", "Si", "Si", "Y", "Y", "Y", "Y", "Si", "Si", "Si", "Si", "Y", "Y", "Y", "Y", "Si", "Si", "Si", "Si"], "cartesian_positions_angstrom": [[-6.772, 5.892, -14.884], [-0.435, 4.093, -14.64], [0.643, 0.659, -14.687], [-3.187, 6.02, -14.636], [-6.936, 8.759, -13.581], [-3.14, 3.297, -13.403], [-1.222, 1.925, -12.75], [-5.074, 7.398, -12.896], [1.408, 2.879, -11.767], [-7.729, 6.62, -11.742], [-5.158, 4.456, -11.555], [-1.25, 4.881, -10.595], [-2.697, 6.445, -9.744], [-2.365, 2.838, -9.68], [-7.66, 9.866, -9.569], [0.099, 2.708, -9.601], [-5.189, 6.231, -9.59], [-7.722, 6.289, -9.497], [1.302, 1.936, -9.326], [-1.215, 2.075, -9.416], [-3.868, 5.656, -9.416], [-6.407, 9.181, -9.31], [-6.446, 5.506, -9.435], [-2.545, 7.22, -8.405], [-3.819, 4.518, -8.361], [-1.248, 0.943, -8.333], [-2.512, 3.627, -8.359], [-0.006, 0.04, -8.299], [-8.946, 8.123, -8.274], [0.007, 3.691, -8.276], [-6.406, 8.1, -8.295], [-1.246, 4.486, -8.265], [-3.87, 8.106, -8.3], [-5.119, 7.205, -8.33], [-7.682, 7.229, -8.274], [-2.55, 6.318, -7.072], [-1.264, 5.417, -7.075], [-2.551, 2.708, -7.036], [-7.666, 9.948, -7.013], [-3.823, 5.414, -7.043], [0.026, 2.725, -7.005], [-1.273, 1.844, -7.007], [-5.122, 6.309, -7.031], [1.273, 1.829, -6.971], [-7.673, 6.324, -6.997], [-6.388, 9.039, -6.98], [-6.394, 5.401, -7.014], [-5.103, 3.599, -5.781], [-2.55, 3.612, -5.766], [-3.831, 4.511, -5.761], [-1.27, 0.912, -5.745], [-0.001, 0.012, -5.731], [-0.005, 3.633, -5.737], [-1.278, 4.52, -5.746], [-8.94, 8.133, -5.731], [-5.107, 7.21, -5.75], [-6.391, 8.123, -5.739], [-6.39, 4.502, -5.75], [-7.667, 7.222, -5.727], [-2.553, 6.325, -4.48], [-1.278, 5.418, -4.481], [-3.826, 5.419, -4.481], [-7.665, 9.937, -4.464], [-2.556, 2.712, -4.471], [-5.111, 6.318, -4.471], [0.003, 2.717, -4.463], [-1.28, 1.817, -4.467], [1.273, 1.813, -4.458], [-7.664, 6.319, -4.463], [-6.382, 5.411, -4.472], [-6.386, 9.032, -4.462], [-6.387, 8.13, -3.194], [-3.832, 4.517, -3.194], [-6.387, 4.517, -3.194], [-1.278, 4.517, -3.194], [-8.942, 8.13, -3.194], [-1.278, 0.903, -3.194], [-7.665, 7.227, -3.194], [-5.11, 3.613, -3.194], [-5.11, 7.227, -3.194], [-2.555, 3.613, -3.194], [-10.22, 7.227, -3.194], [0.0, 3.613, -3.194], [-7.665, 6.323, -1.916], [-2.555, 6.323, -1.916], [-5.11, 6.323, -1.916], [-2.555, 2.71, -1.916], [-7.665, 9.936, -1.916], [0.0, 2.71, -1.916], [-6.387, 9.033, -1.916], [-3.832, 5.42, -1.916], [-6.387, 5.42, -1.916], [-1.278, 5.42, -1.916], [1.278, 1.807, -1.916], [-1.278, 1.807, -1.916], [-6.387, 8.13, -0.639], [-3.832, 4.517, -0.639], [-6.387, 4.517, -0.639], [-1.278, 4.517, -0.639], [-8.942, 8.13, -0.639], [-1.278, 0.903, -0.639], [-7.665, 7.227, -0.639], [-5.11, 3.613, -0.639], [-5.11, 7.227, -0.639], [-2.555, 3.613, -0.639], [0.0, 0.0, -0.639], [0.0, 3.613, -0.639], [-7.665, 6.323, 0.639], [-2.555, 6.323, 0.639], [-5.11, 6.323, 0.639], [-2.555, 2.71, 0.639], [-7.665, 9.936, 0.639], [0.0, 2.71, 0.639], [-6.387, 9.033, 0.639], [-3.832, 5.42, 0.639], [-6.387, 5.42, 0.639], [-1.278, 5.42, 0.639], [-8.942, 9.033, 0.639], [-1.278, 1.807, 0.639], [-6.387, 8.13, 1.916], [-3.832, 4.517, 1.916], [-6.387, 4.517, 1.916], [-1.278, 4.517, 1.916], [-8.942, 8.13, 1.916], [-1.278, 0.903, 1.916], [-7.665, 7.227, 1.916], [-5.11, 3.613, 1.916], [-5.11, 7.227, 1.916], [-2.555, 3.613, 1.916], [-10.22, 7.227, 1.916], [0.0, 3.613, 1.916], [-7.665, 6.323, 3.194], [-2.555, 6.323, 3.194], [-5.11, 6.323, 3.194], [-2.555, 2.71, 3.194], [-7.665, 9.936, 3.194], [0.0, 2.71, 3.194], [-6.387, 9.033, 3.194], [-3.832, 5.42, 3.194], [-6.387, 5.42, 3.194], [-1.278, 5.42, 3.194], [1.278, 1.807, 3.194], [-1.278, 1.807, 3.194], [-5.115, 3.616, 4.457], [-2.555, 3.605, 4.464], [-5.11, 7.23, 4.468], [-3.833, 4.515, 4.461], [-6.384, 4.518, 4.462], [-1.28, 4.506, 4.468], [-7.667, 7.229, 4.47], [-6.384, 8.131, 4.463], [-8.944, 8.124, 4.473], [0.002, 3.593, 4.495], [1.273, 4.502, 4.481], [0.003, -0.011, 4.493], [-3.839, 5.436, 5.708], [-1.286, 5.418, 5.717], [-6.383, 9.047, 5.72], [-6.383, 5.433, 5.739], [-2.559, 6.327, 5.722], [-5.103, 6.334, 5.737], [-2.565, 2.702, 5.74], [-7.646, 6.324, 5.738], [-1.279, 1.786, 5.747], [-7.669, 9.914, 5.774], [-0.014, 2.686, 5.787], [-8.942, 9.009, 5.807], [-5.122, 3.639, 6.997], [-2.575, 3.619, 7.015], [-1.308, 4.501, 7.014], [-7.67, 7.266, 7.026], [-3.841, 4.502, 7.012], [-5.086, 7.253, 7.047], [-8.931, 8.079, 7.013], [-6.368, 4.524, 7.028], [-6.367, 8.139, 7.03], [-0.022, 3.572, 7.118], [1.26, 4.463, 7.089], [-10.179, 7.214, 7.095], [-1.316, 5.561, 8.071], [-3.848, 5.58, 8.062], [-6.334, 9.266, 8.032], [-1.356, 1.974, 8.073], [-6.318, 5.521, 8.258], [-2.569, 6.271, 8.23], [-5.058, 6.318, 8.29], [-2.631, 2.66, 8.276], [-7.593, 6.282, 8.329], [-0.237, 2.784, 8.416], [-7.461, 9.992, 8.481], [-9.061, 8.581, 9.356], [-1.61, 3.44, 10.33], [-2.861, 7.01, 10.367], [-5.481, 8.958, 10.49], [0.976, 4.417, 11.45], [-5.493, 6.215, 11.664], [-3.563, 4.827, 12.182], [-7.378, 10.309, 12.208], [-0.937, 5.706, 13.321], [-7.356, 7.565, 13.384], [0.132, 2.284, 13.378], [-3.725, 7.682, 13.599], [-7.535, 10.412, 14.679], [-3.664, 4.931, 14.741], [-5.638, 9.065, 15.365], [-1.732, 3.563, 15.328], [0.828, 4.462, 16.576], [-5.576, 6.31, 16.518], [-1.938, 6.422, 16.631], [-8.363, 8.283, 16.636], [-5.797, 9.177, 17.842], [-1.899, 3.674, 17.824], [-3.846, 7.801, 18.393], [-0.001, 2.335, 18.542]]}}], "notes_on_the_results": {"notes": ["the relaxation of cell 1 stopped before it had settled, so those values aren't a fully relaxed interface's", "the search could add or remove atoms at the chemical potentials given, as if from a reservoir, and the interface energy includes what that gained; had the two crystals been their only source, with pure elements left over, the same cells would give 3.51 J/m², or less if those elements reacted in turn"]}, "run_times": ["structure search with the learned potential PET-MAD (214 atoms): 1,484 s on 16 vCPUs (AMD EPYC).", "r²SCAN relaxation in our DFT code (214 atoms): 1,453 s on 16 vCPUs (Intel Xeon).", "r²SCAN single point in our DFT code (214 atoms): 418 s on 16 vCPUs (Intel Xeon)."]}